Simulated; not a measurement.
{"formula": "NaYZrS4", "space_group": "P2/m", "property": "spin–orbit splittings at the band edges", "method": {"name": "r²SCAN with spin–orbit coupling", "program": "dft", "known_error": "In our tests on 11 semiconductors with no atom heavier than tellurium, r²SCAN's split-off energies were typically 5% under the measured ones (in Carrier and Wei, arXiv:cond-mat/0403409), while its gaps are usually too narrow, and its spin splittings have had only one test against measurement (Sakano et al., arXiv:1205.3005)."}, "notes": ["The bands, and so the gap, were made self-consistent with spin–orbit coupling, with no atom moved.", "The crystal has an inversion, which with time reversal keeps every level twofold, so no band's spins are split.", "The remaining notes are on the crystal's structure and ground state.", "The gap in r²SCAN is typically 20 to 30% too narrow, by our tests."], "values": {"r²SCAN_gap_without_the_coupling_eV": 1.46, "r²SCAN_gap_with_the_coupling_eV": 1.44, "valence_top_at": "Γ", "conduction_bottom_at": "Γ", "valence_spin_splitting_meV": 0, "valence_spin_splitting_coefficient_α_eV_Å": 0, "conduction_spin_splitting_meV": 0, "conduction_spin_splitting_coefficient_α_eV_Å": 0}, "structure": {"cell": {"a": 6.598, "b": 3.855, "c": 6.989, "beta": 107.8}, "sites": [["Na", "1a", 0, 0, 0], ["Y", "1f", 0, 0.5, 0.5], ["Zr", "1g", 0.5, 0, 0.5], ["S", "2m", 0.255, 0, 0.7186], ["S", "2n", 0.2774, 0.5, 0.2794]], "relaxed_in": "r²SCAN", "starting_structure": "a calculated one from the Materials Project"}, "ground_state": {"method": "r²SCAN", "program": "dft", "energy_above_hull_meV_per_atom": 45, "magnetic_order": "none"}, "notes_on_the_results": {"notes": ["Without the coupling, neither edge is a threefold level that lies clear of the other bands, so no split-off energy is given."]}, "run_times": {"this_property": ["r²SCAN+SOC single point with band energies (7 atoms, 54 k-points, with a search for the band edges over many further k-points): 3 s on 16 vCPUs (AMD EPYC)."]}}